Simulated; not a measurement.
{"formula": "SrZn2Sb2", "space_group": "Pnma", "property": "relaxed structure and formation energy", "method": {"name": "r²SCAN+rVV10", "program": "dft"}, "notes": ["A learned potential took the relaxation's first steps, and DFT finished it. No distortion of lower symmetry was looked for, except any that an order of spins or orbitals brings, so the crystal may be unstable against one.", "The values with spin–orbit coupling rest on a further run, with no atom moved. All the others leave it out.", "The hull is built from a list of measured and predicted phases of these elements, in the same method. Most of those were relaxed by a learned potential and then loosely by DFT, which in a few left the potential's cell as it was.", "A label such as Zn1 counts that element's sites, in the structure's order.", "The formation energy is relative to fcc Sr (ferromagnetic in r²SCAN+rVV10, unlike the real metal; the moments lower that metal by about 8 meV per Sr atom), hcp Zn and rhombohedral Sb.", "With spin–orbit coupling a gap in r²SCAN+rVV10 is usually too narrow, so it needn't be nearer the real one than the gap without."], "caution": "Some of these results are doubtful; see the notes after them.", "structure": {"cell": {"a": 10.352, "b": 4.383, "c": 11.46}, "sites": [["Sr", "4c", 0.2556, 0.25, 0.1926], ["Zn", "4c", 0.0656, 0.25, 0.889], ["Zn", "4c", 0.0816, 0.25, 0.4574], ["Sb", "4c", 0.3363, 0.25, 0.4787], ["Sb", "4c", 0.4681, 0.25, 0.8256]], "relaxed_in": "r²SCAN+rVV10", "before_relaxation": {"source": "a guess, made by putting other elements into another crystal's structure, and relaxing or resizing it with learned potentials", "space_group": "Pnma", "cell": {"a": 10.48, "b": 4.419, "c": 11.495}, "sites": [["Sr", "4c", 0.2494, 0.25, 0.1919], ["Zn", "4c", 0.0635, 0.25, 0.8884], ["Zn", "4c", 0.0839, 0.25, 0.4536], ["Sb", "4c", 0.3371, 0.25, 0.4753], ["Sb", "4c", 0.4765, 0.25, 0.8276]]}}, "values": {"formation_energy_eV_per_atom": -0.575, "energy_above_hull_meV_per_atom": 18, "cohesive_energy_eV_per_atom": 2.76, "band_gap_eV": 0.37, "gap_is_direct": false, "least_direct_gap_eV": 0.39, "density_g_per_cm3": 5.9, "volume_Å3_per_atom": 26.0, "magnetic_order": "none", "formation_energy_with_spin_orbit_eV_per_atom": -0.574, "band_gap_with_spin_orbit_eV": 0.25, "least_direct_gap_with_spin_orbit_eV": 0.28, "dimensions_of_bonding": 3, "is_polar": false, "nearest_neighbours_Å": {"Zn–Sb": 2.62, "Sr–Sb": 3.38}, "neighbours": {"Sr": "7 Sb at 3.38 to 3.61 Å and 6 Zn at 3.53 to 3.86 Å", "Zn1": "4 Sb (2 at 2.62, 1 at 2.66 and 1 at 2.82 Å), 2 Zn at 3.62 Å and 2 Sr at 3.65 Å", "Zn2": "4 Sb (1 at 2.65, 2 at 2.71 and 1 at 2.75 Å), 2 Zn at 2.93 Å and 4 Sr (1 at 3.53, 1 at 3.79 and 2 at 3.86 Å)", "Sb1": "4 Zn (2 at 2.62, 1 at 2.65 and 1 at 2.82 Å) and 3 Sr (1 at 3.38 and 2 at 3.42 Å)", "Sb2": "4 Zn (1 at 2.66, 2 at 2.71 and 1 at 2.75 Å) and 4 Sr (2 at 3.53 and 2 at 3.61 Å)"}, "lowest_mixture_of_other_formulas": [{"formula": "SrZnSb2", "space_group": "Pnma", "share_of_atoms": 0.742, "formation_energy_eV_per_atom": -0.69, "structure_is_from": "the Materials Project"}, {"formula": "Sr4Zn51", "space_group": "R-3", "share_of_atoms": 0.2, "formation_energy_eV_per_atom": -0.218, "structure_is_from": "the Materials Project"}, {"formula": "ZnSb", "space_group": "Pbca", "share_of_atoms": 0.058, "formation_energy_eV_per_atom": -0.055, "structure_is_from": "the Materials Project"}], "energy_above_that_mixture_meV_per_atom": -16}, "measured": ["Measured on Sr(ZnSb)2 (P-3m1): band gap 0.27 eV (polycrystal, thermal gap from the Seebeck maximum).", "Measured on SrZn2Sb2 (P-3m1): volume 27.06 Å³/atom (diffraction)."], "notes_on_the_results": {"notes": ["With a gap as narrow as this crystal's, r²SCAN+rVV10 can put the wrong valley lowest, as it does in Ge.", "The crystal lies 18 meV per atom above another structure of this formula, a measured one (COD 7221361) in space group P-3m1. That structure has a formation energy of −0.593 eV per atom and 26.8 Å³ per atom, and is listed with 5 atoms in its primitive cell. On its own mesh of k-points, that structure's gap is zero in r²SCAN+rVV10.", "The relaxed crystal is itself among the listed phases, one built by analogy with a form of BaZn₂Sb₂.", "No moments survive from a start with parallel spins.", "The band gap is indirect, from Γ to the zone-boundary point k = (0.5, 0, 0). The least direct gap lies at Γ. Here k is in the reciprocal axes of the conventional cell.", "Spin–orbit coupling changes the gap by at most a third, and on average narrows the direct gaps by under a third of the least one, so the bands are taken not to be inverted by it.", "In r²SCAN+rVV10, a gap as narrow as this crystal's is often half the real one, or less."], "on_the_method": {"known_error": "On compounds with a large volume per atom in our tests, it missed measured formation enthalpies by 0.06 eV per atom and volumes by 1.7% on average. Its competing phases and elements may have used any of our builds. Put on one zero, their energies agreed within 0.13 meV per atom in nine of ten, but about one magnetic run in fifty ended in another state."}}, "run_times": {"relaxation_and_ground_state": ["The learned potential PET-MAD, first guess at the structure, which DFT may not use (20 atoms): 15 s on 4 vCPUs (AMD EPYC).", "r²SCAN+rVV10 single point, 4 runs (20 atoms): from 9 s (24 k-points, light settings) to 17 s (20 k-points, spin-polarised) on 4 vCPUs (AMD EPYC), summing to 54 s.", "r²SCAN+rVV10 single point, 2 runs (20 atoms): 8 s (96 k-points) and 13 s (84 k-points) on 16 vCPUs.", "r²SCAN+rVV10 relaxation (20 atoms, 40 k-points, 6 steps): 27 s on 16 vCPUs (Intel Xeon).", "r²SCAN+rVV10 single point with band energies, 2 runs (20 atoms, 40 k-points): 6 s (bands at 8 k-points) and 49 s (bands at 77 k-points) on 16 vCPUs.", "r²SCAN+rVV10 single point with band energies (20 atoms, 40 k-points, bands at 4 k-points): 18 s on 4 vCPUs (AMD EPYC).", "r²SCAN+rVV10+SOC single point with band energies, 2 runs (20 atoms, 24 k-points): 28 s (with a search for the band edges over many further k-points) and 35 s (bands at 12 k-points) on 16 vCPUs (Intel Xeon).", "Together these used 50 vCPU-minutes."]}}